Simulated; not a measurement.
{"formula": "NaCaDyF6", "space_group": "P3", "property": "electric field gradients and quadrupole couplings", "method": {"name": "r²SCAN", "program": "our DFT code", "known_error": "In our tests on 74 crystals, 83 quadrupole couplings of various elements lay typically 10% from the measured ones, and within 25% four times in five, though small ones can be far off."}, "notes": ["The gradients are for atoms at rest. Vzz is the tensor's principal value of largest size. A coupling is the size of eQVzz/h, for the isotope's tabulated quadrupole moment Q (Stone, IAEA, INDC(NDS)-0833, 2021). A site's number counts its element's sites in the structure's order.", "Any hyperfine field from the 4f moments of Dy is left out.", "The remaining notes are on the crystal's structure and ground state.", "Dy is calculated as trivalent, with its 4f electrons held in the core, so their moment and levels are left out. Its PAW file is pslibrary's, regenerated with an added f projector that was set by agreement with VASP.", "The gap in r²SCAN is usually too narrow, but the 4f levels that are left out, above all Pr's and Tb's, can really lie inside a wide gap, and make the real one narrower still."], "structure": {"cell": {"a": 5.951, "c": 3.536}, "sites": [["Na", "1a", 0, 0, 0], ["Ca", "1b", "1/3", "2/3", 0.2237], ["Dy", "1c", "2/3", "1/3", 0.7119], ["F", "3d", 0.0712, 0.6879, 0.7196], ["F", "3d", 0.3997, 0.0935, 0.2142]], "relaxed_in": "r²SCAN", "starting_structure": "a calculated one, made by putting other elements into a structure from the Materials Project or the Crystallography Open Database and relaxing it with the learned potential PET-OMat"}, "values": {"sites": {"Na": {"Vzz_1e21_V_per_m2": 1.52, "asymmetry": 0.0, "Vzz_axis": "along c", "isotope": "23Na", "quadrupole_coupling_size_MHz": 3.82, "highest_NQR_line_MHz": 1.91}, "Ca": {"Vzz_1e21_V_per_m2": -0.38, "asymmetry": 0.0, "isotope": "43Ca", "quadrupole_coupling_size_MHz": 0.372, "highest_NQR_line_MHz": 0.08}, "Dy": {"Vzz_1e21_V_per_m2": null}, "F1": {"Vzz_1e21_V_per_m2": 1.88, "asymmetry": 0.39}, "F2": {"Vzz_1e21_V_per_m2": -2.92, "asymmetry": 0.14}}}, "ground_state": {"method": "r²SCAN", "program": "our DFT code", "energy_above_hull_meV_per_atom": 0, "magnetic_order_without_4f_moments": "none"}, "notes_on_the_results": {"notes": ["In 10²¹ V/m², Vzz comes out as −3.35 (asymmetry 0.00) at Dy. That isn't given as a value, since the 4f electrons are frozen as a round shell, which leaves out their own gradient."]}, "run_times": {"this_property": ["Our DFT code, r²SCAN single point with electric field gradients (9 atoms, 384 k-points): 20 s on 4 vCPUs (Intel Xeon)."]}}